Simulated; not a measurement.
{"formula": "Sc2AgGa3", "space_group": "Fmmm", "property": "plasma frequency and Fermi velocity", "method": {"name": "r²SCAN", "program": "The DFT code and BoltzTraP2 26.3.1", "known_error": "In our tests on 28 metals, its plasma frequencies missed the measured ones by 13% in the median and were mostly too high, most of all in the magnets Fe and FeSn, at 1.7 and 2.6 times the measured."}, "notes": ["BoltzTraP2 interpolated the bands from 11034 irreducible k-points. The sums over the Fermi surface are at 300 K, without spin–orbit coupling. The plasma frequency is Drude's, unscreened. All electrons are taken to have one mean free path λ, which isn't calculated. Correlations that make electrons heavier are left out.", "These are the figures of the magnetic order that is given, and can change much with that order."], "caution": "The crystal's structure or ground state is in some doubt; see the notes after the results.", "structure": {"cell": {"a": 6.559, "b": 8.734, "c": 15.14}, "sites": [["Sc", "8f", 0.25, 0.25, 0.25], ["Sc", "8g", 0.2476, 0, 0], ["Ag", "8i", 0, 0, 0.1673], ["Ga", "8i", 0, 0, 0.3355], ["Ga", "16m", 0, 0.248, 0.4175]], "relaxed_in": "r²SCAN", "starting_structure": "a calculated one from the Alexandria database"}, "values": {"plasma_frequency_eV": 3.66, "rms_fermi_velocity_1e5_m_per_s": 4.19, "resistivity_times_mean_free_path_1e-16_ohm_m2": 17.0, "lowest_plasma_frequency_eV": 2.72, "highest_plasma_frequency_eV": 4.33, "resistivity_times_mean_free_path_along_best_axis_1e-16_ohm_m2": 12.7, "resistivity_times_mean_free_path_along_worst_axis_1e-16_ohm_m2": 27.7}, "ground_state": {"method": "r²SCAN", "program": "dft", "energy_above_hull_meV_per_atom": 12, "magnetic_order": "antiferromagnetic", "kind_of_order_is_decided_in_this_method": false}, "notes_on_the_results": {"notes": ["The plasma frequency is 4.33 eV along a, 3.75 along b and 2.72 along c, with a root mean square of 3.66. On their own k-mesh, these sums have 0.53 states per eV and atom at the Fermi level.", "The resistivity times λ is 12.7 × 10⁻¹⁶ Ω m² along a, 16.2 along b and 27.7 along c, with a harmonic mean of 17.0.", "The remaining notes are on the crystal's structure and ground state.", "The crystal lies 12 meV per atom above another structure of this formula, one built by analogy with a form of Y₂AgGa₃, in space group P3m1.", "The magnetic order is undecided, since the lowest states are too close to rank with confidence. DFT often gives a metal weak moments that the real one lacks, so this one's may not be real."]}, "run_times": {"this_property": ["r²SCAN single point with band energies, 45 runs (24 atoms, 252 k-points, spin-polarised): from 1.9 min (bands at 501 k-points) to 11 min (bands at 502 k-points) on 16 vCPUs, summing to 3.5 h.", "BoltzTraP2, band interpolation and Boltzmann transport, 5 runs (24 atoms): from 3 s (22 bands, 46 irreducible k-points) to 18 s (26 bands, 1,575 irreducible k-points) on 4 vCPUs (AMD EPYC), summing to 37 s.", "BoltzTraP2, band interpolation and Boltzmann transport, 2 runs (24 atoms, 26 bands): 44 s (3,997 irreducible k-points) and 7.9 min (11,034 irreducible k-points) on 32 vCPUs (AMD EPYC).", "Together these used 60 vCPU-hours."]}}